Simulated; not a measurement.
{"formula": "Rb4Tb3NpS8", "space_group": "R-3m", "property": "effective masses", "method": {"name": "r²SCAN+rVV10 without spin–orbit coupling or phonons, as the bare bands' conductivity masses, averaged over each edge's carriers at 300 K", "program": "Our DFT code and BoltzTraP2 26.3.1", "known_error": "We have no test on magnets or on f bands, whose masses depend strongly on the functional."}, "notes": ["A carrier's mass is the harmonic mean over directions.", "The distance to the next band is the least at one k-point, among the states within 0.1 eV of the edge.", "A density-of-states mass is that of one band with both spins which would hold as many carriers.", "Real 4f levels, which are left out, can lie within the gap, and then take the place of a band edge.", "Spin–orbit coupling splits a degenerate valence top, and can make the holes' density-of-states mass lighter.", "The moments are held in their order, which a real crystal may have lost at 300 K. Another order, even of nearly the same energy, can halve or double a heavy mass.", "The calculated cell is nearly 4 copies of a smaller one. That folds the bands, so the next band can be the same one, brought from another wavevector.", "In reality an actinide's 5f bands are much changed by spin–orbit coupling and by correlation, which are left out, so the figures for any edge that is made of them are only a rough guide.", "The remaining notes are on the crystal's structure and ground state.", "Tb is calculated as trivalent, with its 4f electrons held in the core, so their moment and levels are left out. Its PAW file is pslibrary's, regenerated with an added f projector that was set by agreement with VASP.", "A partly filled 5f shell has several states in r²SCAN, and a calculation can end in one that is up to 0.1 eV per atom above the lowest, with another gap and another ranking of the magnetic orders.", "The ground state's moments on neptunium are the spins alone, without the orbital moments that spin–orbit coupling brings. The real moments on neptunium, and their order, may be quite different, or they may vanish.", "r²SCAN puts the filled 5f levels of neptunium too high and the empty ones too low, so the real gap may be much wider than r²SCAN's.", "With spin–orbit coupling a gap in r²SCAN+rVV10 is usually too narrow, so it needn't be nearer the real one than the gap without.", "The ground state's values with spin–orbit coupling are our DFT code's without it, plus the changes that VASP finds in r²SCAN, since our DFT code can't add it with our PAW files that hold 4f electrons in the core.", "r²SCAN+rVV10 can choose the wrong magnetic order, or give one to a crystal that really has none."], "caution": "Some of these results are doubtful; see the notes after them.", "values": {"electron_mass_mₑ": 0.54, "electron_masses_by_direction_mₑ": {"in the ab plane": 0.48, "along c": 0.72}, "electron_density_of_states_mass_mₑ": 0.58, "effective_density_of_conduction_states_at_300_K_per_cm3": 1.1e+19, "distance_to_the_next_conduction_band_of_its_spin_eV": 0.01, "distance_to_the_conduction_bottom_of_the_other_spin_eV": 0.13, "hole_mass_mₑ": 2.1, "hole_masses_by_direction_mₑ": {"in the ab plane": 1.4, "along c": 26}, "hole_density_of_states_mass_mₑ": 2.6, "effective_density_of_valence_states_at_300_K_per_cm3": 1e+20, "distance_to_the_next_valence_band_of_its_spin_eV": 0.0, "distance_to_the_valence_top_of_the_other_spin_eV": 1.74}, "structure": {"cell": {"a": 8.174, "c": 22.815}, "sites": [["Rb", "3a", 0, 0, 0], ["Rb", "9e", 0.5, 0, 0], ["Tb", "9d", 0.5, 0, 0.5], ["Np", "3b", 0, 0, 0.5], ["S", "6c", 0, 0, 0.2315], ["S", "18h", 0.1641, 0.8359, 0.1016]], "relaxed_in": "r²SCAN+rVV10", "starting_structure": "a calculated one from the Alexandria database"}, "ground_state": {"method": "r²SCAN+rVV10", "program": "our DFT code", "energy_above_hull_meV_per_atom": 1, "magnetic_order_without_4f_moments": "ferromagnetic", "kind_of_order_is_decided_in_this_method": false}, "notes_on_the_results": {"notes": ["Two bands of one spin meet at the valence top, to within 5 meV.", "The gap of these bands, 0.89 eV, is well under HSE06's, 1.83, so their edges may be other states than the real ones, or have other shapes.", "The remaining notes are on the crystal's structure and ground state.", "The magnetic order is undecided, since the lowest states are too close to rank with confidence.", "The magnetic order is in doubt, since the runs that ranked the orders may have filled the orbitals differently.", "The ground state's band edges weren't searched for again with spin–orbit coupling, so its gap with that may be too wide."]}, "run_times": {"this_property": ["Our DFT code, r²SCAN+rVV10 single point with band energies, 6 runs (16 atoms, 108 k-points, spin-polarised): from 61 s (bands at 19 k-points) to 3.8 min (bands at 320 k-points) on 16 vCPUs (Intel Xeon), summing to 13 min.", "BoltzTraP2, band interpolation and Boltzmann transport (16 atoms, 10 bands, 468 irreducible k-points): 13 s on 4 vCPUs (AMD EPYC).", "Together these used 3.4 vCPU-hours."]}}